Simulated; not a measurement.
{"formula": "YbTl", "space_group": "Pm-3m", "property": "surface energy and work function", "of": {"face": "(1 1 1)", "terminations": ["Yb, with Tl at 1.10 Å beneath it as cut", "Tl, with Yb at 1.10 Å beneath it as cut"]}, "method": {"name": "r²SCAN on a slab", "program": "dft", "known_error": "In our r²SCAN tests, work functions were 0.2 eV too low on average and up to 0.7 (37 faces of 16 crystals), and five elements' mean surface energies within 21% of measurement; compounds' are untested."}, "notes": ["The surface stress is rough: in our test on one face of a metal, it went from 0.8 to 1.9 N/m with the mesh and the thickness.", "The cut breaks 24.0 Yb–Tl (3.29 Å), 12.0 Tl–Tl (3.80 Å) and 12.0 Yb–Yb (3.80 Å) bonds per nm², for the two new faces together.", "The slab's two sides differ, so its energy and stress are their means, and any pair of numbers is in the order of the terminations.", "The slab is bare and stoichiometric. A learned potential (PET-OMat) chose its cut and starting positions, from which r²SCAN relaxed it, with its middle held. A reconstruction may have been missed, and no other thickness was tried.", "The values leave out spin–orbit coupling.", "The remaining notes are on the crystal's structure and ground state.", "r²SCAN binds trivalent Yb too weakly, by about 0.6 eV for each Yb atom beyond its usual error, and divalent YbCl₂ by 0.4, in our tests against measurement. It also puts Yb's filled 4f levels too high, which narrows the gap of a compound of divalent Yb or closes it."], "caution": "The crystal's structure or ground state is in some doubt; see the notes after the results.", "values": {"mean_surface_energy_J_per_m2": 0.88, "work_function_eV": [2.65, 3.98], "mean_tensile_surface_stress_averaged_over_directions_N_per_m": 0.9, "outer_atoms_move_out_from_slab_middle_A": [{"Yb": -0.12}, {"Tl": -0.07}]}, "structure": {"cell": {"a": 3.8}, "sites": [["Yb", "1a", 0, 0, 0], ["Tl", "1b", 0.5, 0.5, 0.5]], "relaxed_in": "r²SCAN", "starting_structure": "a measured one from the Crystallography Open Database", "slab": {"atoms": 14, "thickness_A": 15.4, "surface_cell": {"a": 5.37, "b": 5.37, "gamma": 60.0}}}, "ground_state": {"method": "r²SCAN", "program": "dft", "energy_above_hull_meV_per_atom": 0, "magnetic_order": "none"}, "notes_on_the_results": {"notes": ["Another cut of this face gives 0.87 J/m².", "The remaining notes are on the crystal's structure and ground state.", "Spin–orbit coupling takes the ground state's density of states at the Fermi level from 0.71 to 1.44 per eV per atom. So large a change may come from a sharp peak, and is then unreliable."]}, "run_times": {"this_property": ["The learned potential PET-OMat, first guess at the structure, which DFT may not use (2 atoms): 8 s on 4 vCPUs (AMD EPYC).", "The learned potential PET-OMat, screening and relaxations of candidate slabs, 3 runs (at most 112 atoms): from 20 s (1 face) to 62 s (8 faces) on 16 vCPUs (AMD EPYC), summing to 1.8 min.", "r²SCAN relaxation in a fixed cell, 4 runs (cell with vacuum): from 10 s (12 atoms, 70 k-points, 4 steps) to 35 s (28 atoms, 28 k-points, 5 steps) on 16 vCPUs, summing to 76 s.", "r²SCAN relaxation in a fixed cell (8 atoms, 100 k-points, cell with vacuum, 4 steps): 47 s on 4 vCPUs (Intel Xeon).", "r²SCAN single point, 4 runs (cell with vacuum): from 13 s (12 atoms, 165 k-points) to 37 s (28 atoms, 66 k-points) on 16 vCPUs (AMD EPYC), summing to 99 s.", "r²SCAN single point, 6 runs: from 17 s (2 atoms, 4,050 k-points) to 1.9 min (4 atoms, 1,980 k-points) on 4 vCPUs (Intel Xeon), summing to 5.3 min.", "Together these used 1.7 vCPU-hours.", "These runs were for 5 cuts of its faces together."]}}